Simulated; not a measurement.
{"formula": "La2Pd2Al3", "space_group": "C2/m", "property": "electric field gradients and quadrupole couplings", "method": {"name": "r²SCAN", "program": "our DFT code", "known_error": "In our tests on 74 crystals, 83 quadrupole couplings of various elements lay typically 10% from the measured ones, and within 25% four times in five, though small ones can be far off."}, "notes": ["The gradients are for atoms at rest. Vzz is the tensor's principal value of largest size. A coupling is the size of eQVzz/h, for the isotope's tabulated quadrupole moment Q (Stone, IAEA, INDC(NDS)-0833, 2021). A site's number counts its element's sites in the structure's order.", "The gradient at Pd is what is left of large parts that cancel. In our repeats of gradients over 0.3 × 10²¹ V/m² that passed our other checks, our DFT code's and VASP's sizes differed by over a quarter at 3 of 36 sites of Pd and 12 of 55 of Pt."], "caution": "Some of these results are doubtful; see the notes after them.", "values": {"sites": {"La": {"Vzz_1e21_V_per_m2": 17.7, "asymmetry": 0.97, "isotope": "139La", "quadrupole_coupling_size_MHz": 88.0, "highest_NQR_line_MHz": 16.9}, "Pd": {"Vzz_1e21_V_per_m2": 5.87, "asymmetry": 0.59, "isotope": "105Pd", "quadrupole_coupling_size_MHz": 93.7, "highest_NQR_line_MHz": 26.5}, "Al1": {"Vzz_1e21_V_per_m2": -1.72, "asymmetry": 0.79, "Vzz_axis": "along b", "isotope": "27Al", "quadrupole_coupling_size_MHz": 6.1, "highest_NQR_line_MHz": 1.67}, "Al2": {"Vzz_1e21_V_per_m2": 2.0, "asymmetry": 0.49, "Vzz_axis": "at 71° to its shortest bond (to Pd)", "isotope": "27Al", "quadrupole_coupling_size_MHz": 7.08, "highest_NQR_line_MHz": 2.04}}}, "structure": {"cell": {"a": 11.134, "b": 4.268, "c": 7.332, "beta": 119.75}, "sites": [["La", "4i", 0.3635, 0, 0.2278], ["Pd", "4i", 0.3643, 0, 0.787], ["Al", "2a", 0, 0, 0], ["Al", "4i", 0.1485, 0, 0.4307]], "relaxed_in": "r²SCAN", "starting_structure": "a calculated one from the Alexandria database"}, "ground_state": {"method": "r²SCAN", "program": "our DFT code", "energy_above_hull_meV_per_atom": 33, "magnetic_order": "none"}, "notes_on_the_results": {"notes": ["By Löwdin's projections, Al1's p orbital along the axis of Vzz holds 0.88 electrons, and the two across it 0.77 each on average; Al2's p orbital along the axis of Vzz holds 0.70 electrons, and the two across it 0.77 each on average. These counts move charge from anions to cations, so they compare only between sites with like neighbours, and to about 0.03 electron. In our tests an imbalance of under 0.2 electron followed the gradient poorly.", "At La and Pd, a coarser mesh of k-points may change the gradient by up to a quarter, or by 0.04 × 10²¹ V/m² where it is small.", "Where the asymmetry is near 1, Vzz's sign and axis say little."]}, "run_times": {"this_property": ["Our DFT code, r²SCAN single point with electric field gradients, 2 runs (7 atoms): 14 s (1,323 k-points) and 24 s (2,673 k-points) on 16 vCPUs (AMD EPYC).", "Our DFT code, r²SCAN single point (7 atoms, 648 k-points): 11 s on 16 vCPUs (AMD EPYC).", "Together these used 13 vCPU-minutes."]}}